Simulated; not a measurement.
{"formula": "AgMn3(H2AsO4)(AsO4)2", "space_group": "C2/c", "property": "magnetic ordering temperature, exchange couplings and magnons", "method": {"name": "r²SCAN+U (U = 1.7 eV on Mn) fit to collinear orders' energies, with a classical Monte Carlo", "program": "The DFT code and UppASD 6.0.2", "known_error": "On oxides and fluorides with a U it was mostly too low, and came within a quarter of the measured ordering temperature for 7 of 9 in our first test but only 1 of 11 in a second, where it gave 0.1 to 2 times the measured one, and it was far too high for a ferromagnetic iodide."}, "notes": ["These values belong to the calculated collinear order, which may well not be the real one, and another order would have others.", "The couplings are from the energies of collinear orders, with the relaxed crystal held. 22 runs were made, in cells of up to 84 atoms. The k-meshes have 12 to 24 points.", "The model leaves out anisotropy, which can hold a collinear order against a small gain.", "The Curie–Weiss temperature is much rougher than an ordering temperature, and can have the wrong sign where couplings compete.", "A coupling's neighbours are the number of such pairs that an atom of its first site has, on average.", "With the same couplings, quantum spins S would have mean-field and Curie–Weiss temperatures (S + 1)/S times as large as these classical ones.", "With a U the couplings and magnons may still be too strong. Classical spins order too low, which can hide that in the temperature.", "An element's sites are numbered as they come in the structure.", "The remaining notes are on the crystal's structure and ground state.", "In our tests on oxides of divalent Mn or Ni, the gap in r²SCAN with a U was mostly too narrow, by up to 1.8 eV.", "r²SCAN+U can choose the wrong magnetic order, or give one to a crystal that really has none."], "caution": "Some of these results are doubtful; see the notes after them.", "structure": {"cell": {"a": 12.411, "b": 12.693, "c": 6.916, "beta": 113.56}, "sites": [["Ag", "4e", 0, 0.0039, 0.25], ["Mn", "4e", 0, 0.712, 0.25], ["Mn", "8f", 0.1999, 0.1584, 0.6114], ["H", "8f", 0.1133, 0.4834, 0.2973], ["As", "4e", 0, 0.3183, 0.25], ["As", "8f", 0.2209, 0.1174, 0.1144], ["O", "8f", 0.0341, 0.247, 0.4697], ["O", "8f", 0.1145, 0.4002, 0.2692], ["O", "8f", 0.1357, 0.4093, 0.835], ["O", "8f", 0.1496, 0.0013, 0.0999], ["O", "8f", 0.1523, 0.1776, 0.8778], ["O", "8f", 0.2113, 0.1902, 0.311]], "relaxed_in": "r²SCAN+U (U = 1.7 eV on Mn)", "starting_structure": "a measured one from the Crystallography Open Database"}, "values": {"neel_temperature_K": null, "mean_field_temperature_K": null, "curie_weiss_temperature_K": -17, "model_keeps_the_order": false, "magnon_bandwidth_meV": null, "mean_spins_with_what_they_induce_μB": {"Mn1": 5.0, "Mn2": 5.0}, "chief_couplings": [{"pair": "Mn2–Mn2", "distance_Å": 3.29, "neighbours": 1, "spins": "opposed", "J_meV": -0.68}, {"pair": "Mn2–Mn2", "distance_Å": 5.3, "neighbours": 2, "spins": "parallel", "J_meV": -0.39}, {"pair": "Mn2–Mn2", "distance_Å": 5.46, "neighbours": 1, "spins": "opposed", "J_meV": -2.4}, {"pair": "Mn2–Mn2", "distance_Å": 5.52, "neighbours": 1, "spins": "opposed", "J_meV": -0.38}, {"pair": "Mn2–Mn2", "distance_Å": 5.99, "neighbours": 1, "spins": "opposed", "J_meV": 1.75}, {"pair": "Mn2–Mn2", "distance_Å": 6.09, "neighbours": 1, "spins": "opposed", "J_meV": 0.03}, {"pair": "Mn2–Mn2", "distance_Å": 6.22, "neighbours": 2, "spins": "parallel", "J_meV": -0.13}, {"pair": "Mn2–Mn2", "distance_Å": 6.6, "neighbours": 2, "spins": "opposed", "J_meV": -0.66}, {"pair": "Mn1–Mn2", "distance_Å": 3.42, "neighbours": 2, "spins": "half opposed", "J_meV": -0.07}, {"pair": "Mn1–Mn2", "distance_Å": 4.55, "neighbours": 2, "spins": "half opposed", "J_meV": -0.11}, {"pair": "Mn1–Mn2", "distance_Å": 5.29, "neighbours": 2, "spins": "half opposed", "J_meV": -0.01}, {"pair": "Mn1–Mn2", "distance_Å": 5.7, "neighbours": 2, "spins": "half opposed", "J_meV": -0.5}, {"pair": "Mn1–Mn2", "distance_Å": 5.83, "neighbours": 2, "spins": "half opposed", "J_meV": -0.06}, {"pair": "Mn1–Mn2", "distance_Å": 6.29, "neighbours": 2, "spins": "half opposed", "J_meV": -0.19}, {"pair": "Mn1–Mn1", "distance_Å": 5.85, "neighbours": 2, "spins": "opposed", "J_meV": -0.71}, {"pair": "Mn1–Mn1", "distance_Å": 6.4, "neighbours": 2, "spins": "opposed", "J_meV": -0.04}]}, "ground_state": {"method": "r²SCAN+U", "program": "dft", "energy_above_hull_meV_per_atom": 0, "magnetic_order": "antiferromagnetic", "kind_of_order_is_decided_in_this_method": false}, "notes_on_the_results": {"notes": ["They are fitted to E = −Σ J e·e over pairs of unit vectors, so a positive J favours parallel spins. There are 16 couplings, out to 6.6 Å, which take in those of longer bonds. The fit misses the energies by 0.00 meV per spin, where those energies span 4.2 meV per spin. One of the orders lies 1.1 meV per spin below the calculated order.", "All of one atom's couplings add up to: Mn1 +1.49, Mn2 +1.95 meV. In such a sum each counts as positive where it favours this order. In the model, parallel spins lie 3.1 meV per spin above this order, with the structure held.", "Cooled in UppASD, the model ends in a spiral or canted state, 1.3 meV per spin below this order. That gain is 59.6% of the cooled state's energy. In that state the Mn1–Mn2 pairs at 5.70 Å that are parallel in this order have a mean cosine of −0.88, and the Mn2–Mn2 pairs at 5.99 Å that are opposed in this order have a mean cosine of +0.99.", "In a classical Monte Carlo (UppASD) the cooled state orders at 11 K, against 22 K in mean field. Since that state isn't the collinear order that was calculated, neither of its temperatures is given as a value.", "The remaining notes are on the crystal's structure and ground state.", "The magnetic order is undecided, since the lowest states are too close to rank with confidence.", "The gap depends on the order: in r²SCAN+U and on the same k-points, another state, with a net moment of 5.0 μB per formula unit, has a gap that is 0.14 eV narrower."]}, "run_times": {"this_property": ["r²SCAN+U single point, 22 runs (spin-polarised): from 14 s (42 atoms, 24 k-points) to 50 s (84 atoms, 12 k-points) on 16 vCPUs, summing to 11 min.", "UppASD, classical Heisenberg Monte Carlo temperature scan with the model's ground state (6 spins and 50 couplings per cell, supercells of some thousands of spins): 35 s on 16 vCPUs (AMD EPYC).", "Together these used 3.2 vCPU-hours."]}}